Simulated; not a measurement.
{"formula": "Sr3In3Sn8", "space_group": "Immm", "property": "electric field gradients and quadrupole couplings", "method": {"name": "r²SCAN", "program": "dft", "known_error": "In our tests on 74 crystals, 83 quadrupole couplings of various elements lay typically 10% from the measured ones, and within 25% four times in five, though small ones can be far off."}, "notes": ["The gradients are for atoms at rest. Vzz is the tensor's principal value of largest size. A coupling is the size of eQVzz/h, for the isotope's tabulated quadrupole moment Q (Stone, IAEA, INDC(NDS)-0833, 2021). A site's number counts its element's sites in the structure's order.", "Spin–orbit coupling is left out, which can move the gradients at and beside In and Sn. In our tests it moved some heavy elements' by next to nothing, and Bi's in Bi₂Se₃ by over half.", "The remaining notes are on the crystal's structure and ground state.", "r²SCAN puts grey tin, the reference for Sn, about 0.1 eV per atom too far below white tin, the metal (against the real difference in Mehl et al., arXiv:2010.07168). So a metal's formation energy can be about 0.1 eV too high for each Sn atom, as our fit to measured intermetallics also finds, with a wide scatter. That changes its energy above the hull only where elemental Sn is a competing phase."], "caution": "Some of these results are doubtful; see the notes after them.", "structure": {"cell": {"a": 5.391, "b": 11.424, "c": 13.712}, "sites": [["Sr", "2a", 0, 0, 0], ["Sr", "4i", 0, 0, 0.2992], ["In", "2d", 0.5, 0, 0.5], ["In", "4h", 0, 0.1758, 0.5], ["Sn", "8l", 0, 0.2726, 0.1406], ["Sn", "8l", 0, 0.3661, 0.3466]], "relaxed_in": "r²SCAN", "starting_structure": "a calculated one from the Alexandria database"}, "values": {"sites": {"Sr1": {"Vzz_1e21_V_per_m2": 0.4, "asymmetry": 0.46, "isotope": "87Sr", "quadrupole_coupling_size_MHz": 2.97, "highest_NQR_line_MHz": 0.487}, "Sr2": {"Vzz_1e21_V_per_m2": 1.25, "asymmetry": 0.32, "isotope": "87Sr", "quadrupole_coupling_size_MHz": 9.18, "highest_NQR_line_MHz": 1.52}, "In1": {"Vzz_1e21_V_per_m2": 3.68, "asymmetry": 0.66, "Vzz_axis": "along b", "isotope": "115In", "quadrupole_coupling_size_MHz": 68.7, "highest_NQR_line_MHz": 11.0}, "In2": {"Vzz_1e21_V_per_m2": 6.61, "asymmetry": 0.73, "Vzz_axis": "along a", "isotope": "115In", "quadrupole_coupling_size_MHz": 123, "highest_NQR_line_MHz": 19.7}, "Sn1": {"Vzz_1e21_V_per_m2": 7.38, "asymmetry": 0.95}, "Sn2": {"Vzz_1e21_V_per_m2": 5.17, "asymmetry": 0.22}}}, "ground_state": {"method": "r²SCAN", "program": "dft", "energy_above_hull_meV_per_atom": 118, "magnetic_order": "none"}, "notes_on_the_results": {"notes": ["By Löwdin's projections, In1's p orbital along the axis of Vzz holds 0.54 electrons, and the two across it 0.63 each on average; In2's p orbital along the axis of Vzz holds 0.55 electrons, and the two across it 0.65 each on average. These counts move charge from anions to cations, so they compare only between sites with like neighbours, and to about 0.03 electron. In our tests an imbalance of under 0.2 electron followed the gradient poorly.", "At Sr1, Sr2, Sn1 and Sn2, a coarser mesh of k-points may change the gradient by up to a quarter, or by 0.04 × 10²¹ V/m² where it is small.", "Where the asymmetry is near 1, Vzz's sign and axis say little."]}, "run_times": {"this_property": ["r²SCAN single point with electric field gradients, 2 runs (14 atoms): 11 s (288 k-points) and 26 s (540 k-points) on 16 vCPUs.", "r²SCAN single point (14 atoms, 288 k-points): 11 s on 16 vCPUs (AMD EPYC).", "Together these used 13 vCPU-minutes."]}}